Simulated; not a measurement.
{"formula": "CaCoSi2", "space_group": "R-3m", "property": "magnetic ordering temperature, exchange couplings and magnons", "method": {"name": "r²SCAN linear response, with a classical Monte Carlo", "program": "The DFT code and UppASD 6.0.2"}, "notes": ["The spins are turned slightly, with all the electrons free to relax, and the energy is mapped on E = −Σ J e·e over pairs of unit vectors, so a positive J favours parallel spins.", "The Curie–Weiss temperature is much rougher than an ordering temperature, and can have the wrong sign where couplings compete.", "A coupling's neighbours are the number of such pairs that an atom of its first site has, on average.", "The remaining notes are on the crystal's structure and ground state.", "r²SCAN puts the magnetic metals Cr, Fe and Co too low in energy beside many of their compounds, so one that has been made can seem unstable, most of all where that element is among its competing phases.", "r²SCAN can give a metal moments that are too large, or that the real one lacks, and can choose the wrong order."], "caution": "Some of these results are doubtful; see the notes after them.", "structure": {"cell": {"a": 3.869, "c": 15.853}, "sites": [["Ca", "3a", 0, 0, 0], ["Co", "3b", 0, 0, 0.5], ["Si", "6c", 0, 0, 0.2038]], "relaxed_in": "r²SCAN", "starting_structure": "a calculated one from the Alexandria database"}, "values": {"curie_temperature_K": 388, "mean_field_temperature_K": 476, "curie_weiss_temperature_K": 476, "model_keeps_the_order": true, "magnon_bandwidth_meV": 391, "spin_wave_stiffness_meV_Å2": 1340, "exchange_stiffness_pJ_per_m": 6.7, "mean_spins_with_what_they_induce_μB": {"Co": 0.86}, "chief_couplings": [{"pair": "Co–Co", "distance_Å": 3.87, "neighbours": 6, "J_meV": 13.5}, {"pair": "Co–Co", "distance_Å": 5.74, "neighbours": 6, "J_meV": 2.9}, {"pair": "Co–Co", "distance_Å": 6.7, "neighbours": 6, "J_meV": 3.8}, {"pair": "Co–Co", "distance_Å": 6.92, "neighbours": 6, "J_meV": 1.6}, {"pair": "Co–Co", "distance_Å": 7.74, "neighbours": 6, "J_meV": -1.2}, {"pair": "Co–Co", "distance_Å": 7.93, "neighbours": 12, "J_meV": -0.6}]}, "ground_state": {"method": "r²SCAN", "program": "dft", "energy_above_hull_meV_per_atom": 54, "magnetic_order": "ferromagnetic"}, "notes_on_the_results": {"notes": ["In this calculation it is a metal.", "All of one atom's couplings add up to: Co +123 meV. The model fades them out between 12 and 24 Å, and each sum is of the faded ones, though the chief couplings are given whole.", "In the model this order is stable against every small turn, so no spiral, canting or other order lies lower.", "Moments this small change their size as they turn, which the model leaves out, so the temperatures may be wrong by a factor of two or more.", "The magnons are from linear spin-wave theory without anisotropy. Their stiffness is the geometric mean of three principal values that run from 990 to 1600 meV Å². The higher magnons would be broadened by the electrons' spin flips. The model holds these small moments at a fixed size, so its magnons may be far off.", "The response is on a k-mesh of 1,372 points, with a smearing of 0.1 eV.", "A metal's distant couplings converge slowly. In our test on 142 metals of up to 16 atoms, by the force theorem, a k-mesh 1.5 times as fine, with the couplings faded out by 36 Å, changed the mean-field temperature by a median 1%. It changed those stiffnesses and magnon speeds that we would give as values by a median 3%, and one in ten by over 14%, and it reversed the order's stability against small turns in 9 of the metals.", "The remaining notes are on the crystal's structure and ground state.", "Another structure of this formula, one from Alexandria in space group P2_1/m, lies 37 meV per atom below the crystal."]}, "run_times": {"this_property": ["r²SCAN single point (4 atoms, 196 k-points, spin-polarised, light settings): 6 s on 4 vCPUs (Intel Xeon).", "r²SCAN single point with exchange couplings (4 atoms, 1,372 k-points, spin-polarised): 3.2 min on 4 vCPUs (Intel Xeon).", "UppASD, classical Heisenberg Monte Carlo temperature scan with the model's ground state and spin waves (1 spin and 433 couplings per cell, supercells of some thousands of spins): 7.0 min on 2 vCPUs (AMD EPYC).", "Together these used 27 vCPU-minutes."]}}